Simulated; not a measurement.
{"material": "amorphous SiO₂/largely crystalline HfO₂ with an oxide layer of 75% Nb and 25% Ge", "family": "dipole layers between amorphous silica and largely crystalline hafnia", "design": {"dopant": "Ge", "codopant": "Nb", "share": 75}, "added_cations_1e14_per_cm2": {"Ge": 1.81, "Nb": 5.44}, "method": "Learned potentials made this structure. NEP89 quenched the two films, and PET-MAD relaxed them, and then, with every mass set to 25 u, melted the middle of the stack at 5000 K, held it at 3200 K for 4.5 ps, cooled it to 1400 K in 9 ps and then to 100 K, and relaxed it. r²SCAN at 500 eV (PAW, Γ point, dipole correction) then relaxed it for up to 12 steps, towards 0.12 eV/Å. Atoms tagged 0 stayed where the potentials put them, and those tagged 2 moved as one body. The undoped stacks' and crystalline oxides' values were calculated beforehand in the DFT code, with the same PAW files. A threshold shift is the vacuum step of a blank, which is the same stack with a layer of HfO₂, less this stack's.", "check_against_measurements": "This method missed its check: for six elements, differences between mean shifts were 0.32 V off, where 0.25 was allowed and predicting no change gives 0.44. That supports a large change's direction, and not its size. The other quantities are unchecked. No measured shift was compared for Ge. No measured shift was compared for Nb.", "limits": "There is no silicon channel, gate metal or fixed charge, and the layer was put at the interface by hand. The potentials have no explicit long-range electrostatics. PET-MAD's energies favour large dipoles more than r²SCAN's do, so it probably exaggerates differences between layers. The slab's free faces can set its gap. The melt's height is fixed by an assumed volume for each oxide, which the added thickness mostly repeats.", "note": "This is one small glass. Its step scatters from glass to glass by 0.6 to 1.2 V, depending on the layer, so only the mean of many is a prediction. A state's shares are as the DFT code divides it among the atoms, and another division would give other shares.", "zero_of_the_shifts": "The blank only adds HfO₂ to HfO₂, which should shift nothing, yet its vacuum step lies 0.26 ± 0.05 V from that of the stack with no layer, for an unknown cause. So the zero of these shifts is unsure by about that much, and those from the blank were mostly more negative than the measured ones. This layer's mean shift is negative from the blank and positive from the stack with no layer, so the calculation doesn't show which way it moves a threshold.", "threshold_shift_of_all_cells_V": {"mean": -0.16, "standard_error": 0.061, "cells": 126, "mean_from_the_stack_with_no_layer": 0.1}, "r2SCAN": {"vacuum_step_hafnia_less_silica_eV": -1.126, "slab_gap_eV": 3.07, "highest_filled_state_shares": {"Si": 0.0, "O": 0.95, "Hf": 0.05, "Ge": 0.0, "Nb": 0.0}, "lowest_empty_state_shares": {"Si": 0.0, "O": 0.31, "Hf": 0.02, "Ge": 0.01, "Nb": 0.66}, "threshold_shift_V": -0.475, "largest_force_left_eV_per_angstrom": 0.055, "dopants": {"Ge": {"effective_coordination_number": 3.97, "oxygen_bond_angstrom": 1.759, "share_of_its_oxygens_on_Si": 0.5, "share_of_its_oxygens_on_Hf": 0.25}, "Nb": {"effective_coordination_number": 4.42, "oxygen_bond_angstrom": 1.901, "share_of_its_oxygens_on_Si": 0.13, "share_of_its_oxygens_on_Hf": 0.52}}, "Si_O_Si_bridges": 44, "oxygens_on_one_Si": 8, "O_O_bonds": 0}, "structure_from_the_learned_potentials": {"cell_angstrom": [10.5, 10.5, 30.0], "elements": "Si Si Si Si O Si O O O O O O O O Si O Si O O O O Si Si O Si O Si Si O Si O Si O O Si O O Si Si O Si O O O Si O Si O O O O O O O O Si O O O Si O O O O O O Si O O O Si O O O O Hf Hf Hf O O Hf O Hf O Hf O O Hf O O Hf Hf O O Hf Hf O O Hf Hf O O O O Hf O O Hf O Hf O O Hf O O O O O O O Hf O O O O Hf Hf O O O O O Hf Hf O O O O O O O O Hf Hf O O O O Ge Nb O Nb O O Nb O O O Nb Nb O O Ge O Nb O O O O O O", "tags": "101101010100101010011001100100000010100100011100110111110010110101011110122222222111122111122121111111221112212121212212111211212211122212122222111111111111111111111111111", "positions_angstrom": [[5.632, 10.071, 11.832], [0.029, 0.477, 6.415], [4.922, 2.63, 12.224], [1.844, 0.485, 9.993], [0.359, 4.674, 5.776], [7.286, 2.767, 10.936], [9.82, 3.483, 7.798], [7.843, 1.438, 11.534], [0.684, 6.24, 7.985], [7.166, 9.684, 12.323], [0.181, 1.954, 5.763], [3.672, 9.9, 8.067], [10.436, 7.338, 10.354], [10.15, 7.222, 5.787], [5.014, 3.659, 9.62], [7.643, 7.976, 5.864], [10.357, 6.042, 9.361], [6.54, 6.491, 7.663], [8.519, 3.264, 5.495], [5.606, 10.138, 10.195], [8.245, 6.631, 14.208], [5.299, 6.483, 8.674], [2.772, 0.63, 7.466], [3.627, 6.77, 13.46], [8.458, 10.486, 11.695], [7.267, 3.893, 7.717], [9.726, 9.904, 8.936], [2.489, 3.334, 13.687], [4.418, 3.445, 8.166], [9.18, 8.419, 6.291], [9.658, 9.838, 5.615], [4.358, 3.107, 6.596], [4.987, 6.878, 5.584], [2.139, 1.494, 8.694], [0.587, 4.56, 11.823], [1.559, 10.446, 6.623], [1.903, 8.065, 12.037], [0.732, 6.16, 6.355], [6.57, 6.749, 6.074], [4.887, 7.895, 9.404], [3.713, 6.039, 6.247], [9.44, 8.628, 7.91], [3.912, 6.239, 7.851], [8.517, 3.44, 10.163], [4.321, 9.429, 9.489], [4.598, 8.898, 12.304], [8.556, 4.02, 8.672], [9.779, 0.637, 7.859], [5.14, 1.028, 12.34], [0.261, 5.967, 12.548], [2.232, 6.563, 5.854], [1.434, 1.463, 11.184], [5.451, 5.244, 9.734], [9.831, 8.336, 12.814], [6.382, 3.4, 12.151], [0.374, 7.475, 11.929], [7.074, 5.351, 5.424], [8.817, 5.601, 8.995], [10.107, 3.326, 12.293], [9.993, 3.36, 6.186], [0.556, 4.827, 10.225], [4.117, 3.174, 10.893], [3.708, 4.437, 5.899], [0.7, 9.914, 9.598], [3.584, 1.677, 6.507], [2.054, 4.14, 12.354], [7.146, 3.866, 6.092], [6.232, 2.586, 9.724], [3.09, 10.019, 10.423], [8.726, 9.926, 10.191], [3.232, 8.299, 12.96], [5.812, 2.971, 5.862], [5.896, 5.858, 18.846], [0.683, 6.65, 24.523], [7.687, 6.649, 24.516], [4.186, 0.03, 23.046], [5.936, 2.695, 24.146], [7.686, 0.032, 23.047], [5.936, 4.166, 22.753], [9.438, 6.694, 22.56], [9.435, 2.694, 24.153], [4.322, 3.35, 17.186], [4.084, 9.574, 19.224], [9.65, 5.725, 18.846], [0.681, 9.477, 19.207], [5.937, 6.693, 22.56], [9.436, 4.166, 22.762], [4.355, 4.452, 19.01], [1.531, 3.077, 17.92], [4.252, 5.568, 20.87], [2.381, 9.004, 16.128], [7.686, 5.28, 23.043], [7.682, 3.842, 24.573], [0.751, 8.02, 20.669], [0.686, 5.282, 23.049], [7.743, 4.687, 18.831], [9.439, 0.545, 18.65], [3.006, 7.012, 16.246], [0.603, 4.324, 19.243], [2.53, 1.67, 20.538], [3.81, 3.011, 20.153], [6.315, 3.274, 18.776], [2.432, 1.446, 22.563], [2.435, 9.418, 22.762], [9.518, 1.651, 20.467], [0.792, 2.801, 20.587], [0.569, 0.257, 20.83], [0.684, 0.032, 23.049], [5.938, 1.443, 22.563], [5.894, 7.037, 20.496], [2.432, 6.697, 22.565], [8.93, 10.066, 15.158], [4.186, 5.281, 23.044], [8.547, 7.721, 16.411], [4.188, 6.647, 24.519], [2.462, 4.34, 14.967], [9.435, 9.417, 22.757], [4.187, 3.84, 24.571], [4.224, 9.276, 17.102], [5.937, 9.415, 22.756], [7.75, 9.536, 19.372], [7.895, 0.406, 20.807], [7.726, 5.517, 20.764], [0.685, 1.4, 24.524], [2.459, 5.403, 18.949], [9.477, 6.952, 20.471], [2.436, 2.694, 24.149], [7.717, 8.039, 20.77], [7.684, 9.091, 24.574], [0.683, 9.092, 24.574], [4.088, 8.043, 20.635], [5.925, 8.709, 19.17], [2.452, 6.859, 20.418], [2.434, 7.945, 24.15], [4.186, 9.089, 24.573], [0.686, 3.843, 24.576], [0.761, 9.941, 17.114], [7.686, 1.4, 24.522], [3.883, 0.177, 20.897], [4.185, 1.398, 24.518], [2.436, 4.167, 22.76], [9.435, 1.446, 22.566], [5.936, 7.943, 24.146], [9.435, 7.944, 24.146], [5.447, 5.535, 15.4], [5.132, 0.824, 18.509], [9.162, 3.256, 19.305], [9.799, 0.37, 12.585], [5.811, 9.638, 16.377], [5.652, 2.064, 17.313], [1.496, 2.042, 13.838], [1.504, 1.385, 17.096], [2.246, 0.56, 18.818], [7.319, 9.963, 17.363], [9.45, 8.244, 14.764], [2.878, 9.182, 14.251], [5.604, 0.778, 15.8], [7.671, 2.068, 16.724], [7.22, 6.533, 15.718], [8.886, 0.723, 16.692], [9.432, 8.483, 19.009], [0.697, 5.519, 20.928], [0.36, 1.75, 12.516], [4.075, 3.03, 13.532], [3.672, 5.831, 15.066], [2.753, 0.751, 16.011], [7.73, 5.157, 16.873], [6.088, 8.182, 15.493], [2.373, 8.406, 18.772], [10.355, 1.774, 16.179], [0.636, 8.002, 15.317]]}, "structure_after_r2SCAN": {"cell_angstrom": [10.5, 10.5, 30.0], "elements": "Si Si Si Si O Si O O O O O O O O Si O Si O O O O Si Si O Si O Si Si O Si O Si O O Si O O Si Si O Si O O O Si O Si O O O O O O O O Si O O O Si O O O O O O Si O O O Si O O O O Hf Hf Hf O O Hf O Hf O Hf O O Hf O O Hf Hf O O Hf Hf O O Hf Hf O O O O Hf O O Hf O Hf O O Hf O O O O O O O Hf O O O O Hf Hf O O O O O Hf Hf O O O O O O O O Hf Hf O O O O Ge Nb O Nb O O Nb O O O Nb Nb O O Ge O Nb O O O O O O", "tags": "101101010100101010011001100100000010100100011100110111110010110101011110122222222111122111122121111111221112212121212212111211212211122212122222111111111111111111111111111", "positions_angstrom": [[5.594, 10.041, 11.861], [0.029, 0.477, 6.415], [4.907, 2.608, 12.225], [1.829, 0.474, 9.985], [0.359, 4.674, 5.776], [7.275, 2.75, 10.934], [9.82, 3.483, 7.798], [7.851, 1.422, 11.517], [0.684, 6.24, 7.985], [7.138, 9.667, 12.323], [0.181, 1.954, 5.763], [3.672, 9.9, 8.067], [10.444, 7.306, 10.391], [10.15, 7.222, 5.787], [5.009, 3.656, 9.62], [7.643, 7.976, 5.864], [10.363, 6.031, 9.37], [6.54, 6.491, 7.663], [8.519, 3.264, 5.495], [5.574, 10.117, 10.224], [8.21, 6.499, 14.276], [5.299, 6.483, 8.674], [2.772, 0.63, 7.466], [3.642, 6.683, 13.479], [8.433, 10.459, 11.701], [7.267, 3.893, 7.717], [9.726, 9.904, 8.936], [2.452, 3.262, 13.689], [4.418, 3.445, 8.166], [9.18, 8.419, 6.291], [9.658, 9.838, 5.615], [4.358, 3.107, 6.596], [4.987, 6.878, 5.584], [2.139, 1.494, 8.694], [0.564, 4.503, 11.821], [1.559, 10.446, 6.623], [1.878, 8.021, 12.117], [0.732, 6.16, 6.355], [6.57, 6.749, 6.074], [4.875, 7.889, 9.408], [3.713, 6.039, 6.247], [9.44, 8.628, 7.91], [3.912, 6.239, 7.851], [8.493, 3.445, 10.164], [4.298, 9.416, 9.496], [4.551, 8.89, 12.369], [8.556, 4.02, 8.672], [9.779, 0.637, 7.859], [5.123, 1.01, 12.356], [0.251, 5.9, 12.57], [2.232, 6.563, 5.854], [1.384, 1.432, 11.176], [5.453, 5.238, 9.73], [9.791, 8.249, 12.877], [6.372, 3.369, 12.158], [0.354, 7.419, 11.982], [7.074, 5.351, 5.424], [8.817, 5.601, 8.995], [10.079, 3.273, 12.291], [9.993, 3.36, 6.186], [0.539, 4.796, 10.227], [4.112, 3.162, 10.892], [3.708, 4.437, 5.899], [0.704, 9.892, 9.576], [3.584, 1.677, 6.507], [2.024, 4.06, 12.35], [7.146, 3.866, 6.092], [6.218, 2.57, 9.726], [3.068, 10.006, 10.427], [8.729, 9.913, 10.196], [3.219, 8.221, 13.036], [5.812, 2.971, 5.862], [5.746, 5.679, 18.981], [0.533, 6.455, 24.657], [7.536, 6.455, 24.65], [4.036, -0.164, 23.179], [5.785, 2.501, 24.28], [7.536, -0.162, 23.181], [5.786, 3.971, 22.887], [9.288, 6.5, 22.694], [9.285, 2.5, 24.286], [4.136, 3.163, 17.305], [3.94, 9.384, 19.364], [9.491, 5.529, 18.981], [0.545, 9.271, 19.334], [5.787, 6.499, 22.694], [9.286, 3.972, 22.896], [4.196, 4.263, 19.131], [1.345, 2.861, 18.053], [4.103, 5.373, 20.995], [2.283, 8.823, 16.227], [7.536, 5.086, 23.177], [7.532, 3.648, 24.707], [0.609, 7.825, 20.796], [0.536, 5.088, 23.182], [7.581, 4.507, 18.956], [9.314, 0.365, 18.755], [2.956, 6.846, 16.286], [0.441, 4.128, 19.378], [2.378, 1.473, 20.674], [3.641, 2.821, 20.266], [6.144, 3.1, 18.864], [2.282, 1.252, 22.697], [2.284, 9.224, 22.896], [9.378, 1.457, 20.605], [0.641, 2.609, 20.715], [0.426, 0.058, 20.955], [0.534, -0.162, 23.183], [5.787, 1.248, 22.697], [5.747, 6.853, 20.636], [2.282, 6.503, 22.699], [8.784, 9.912, 15.254], [4.036, 5.087, 23.178], [8.478, 7.574, 16.49], [4.037, 6.453, 24.652], [2.405, 4.258, 14.972], [9.285, 9.223, 22.891], [4.036, 3.646, 24.705], [4.111, 9.082, 17.235], [5.786, 9.221, 22.89], [7.614, 9.344, 19.51], [7.762, 0.21, 20.936], [7.57, 5.326, 20.893], [0.535, 1.206, 24.657], [2.3, 5.205, 19.081], [9.33, 6.758, 20.605], [2.285, 2.5, 24.283], [7.578, 7.852, 20.905], [7.534, 8.897, 24.707], [0.532, 8.898, 24.708], [3.937, 7.852, 20.774], [5.785, 8.534, 19.329], [2.31, 6.662, 20.55], [2.284, 7.751, 24.284], [4.036, 8.895, 24.706], [0.536, 3.648, 24.71], [0.66, 9.733, 17.238], [7.536, 1.206, 24.656], [3.738, -0.01, 21.026], [4.035, 1.204, 24.652], [2.286, 3.973, 22.894], [9.285, 1.252, 22.7], [5.786, 7.749, 24.28], [9.284, 7.75, 24.28], [5.407, 5.366, 15.439], [4.965, 0.65, 18.62], [8.975, 3.066, 19.474], [9.764, 0.316, 12.616], [5.69, 9.45, 16.495], [5.474, 1.881, 17.414], [1.468, 1.965, 13.844], [1.362, 1.173, 17.225], [2.103, 0.359, 18.953], [7.179, 9.774, 17.497], [9.365, 8.116, 14.829], [2.865, 9.03, 14.377], [5.467, 0.582, 15.903], [7.509, 1.9, 16.846], [7.175, 6.372, 15.795], [8.72, 0.561, 16.808], [9.288, 8.286, 19.141], [0.542, 5.323, 21.057], [0.325, 1.697, 12.524], [4.047, 3.002, 13.53], [3.649, 5.716, 15.077], [2.621, 0.583, 16.128], [7.621, 5.023, 16.996], [5.996, 7.994, 15.613], [2.241, 8.202, 18.9], [10.213, 1.557, 16.289], [0.553, 7.856, 15.374]]}, "run_times": ["melt and quench of 2 cells with the learned potential PET-MAD, 64 runs (171 atoms): 3,231 to 6,951 s each on 4 vCPUs (AMD EPYC).", "r²SCAN relaxation, 127 runs (171 atoms): 97 to 907 s each on 16 vCPUs (AMD EPYC, Intel Xeon).", "HSE06 single point, 4 runs (171 atoms): 388 to 1,281 s each on 16 vCPUs (AMD EPYC, Intel Xeon)."]}